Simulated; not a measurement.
{"formula": "YTaPt2Sn2", "space_group": "Pmn2_1", "property": "orbital make-up of the electronic states", "method": {"name": "r²SCAN, with Löwdin's projections of the states", "program": "our DFT code", "known_error": "In our tests on 61 crystals, our DFT code and VASP agreed within 0.05 eV on a centre and 1 point on a share nine times in ten, but another choice of orbitals often changes a share by 10 to 60% of itself, and typically moves a centre by 0.1 eV, or by 0.3 for an early metal's d and 0.7 for a metal's p."}, "notes": ["Our DFT code projects the states on free atoms' orbitals, made orthogonal by Löwdin's method, and our own script averages over energy, so counts and shares are approximate.", "A shell's centre is the mean energy of the middle 80% of its filled states, over all its element's atoms, and its marks are the means around their 10% and 90% points. Its count includes its share of the bonds, so a formally empty shell has one too.", "Energies are from the valence-band top, and states are counted down to −12 eV, or −17 for Y 4d, Ta 5d, Sn 5s and Sn 5p. A shell may have gaps between its marks, so its centre is a mean and needn't be a level. Weight in a distant band can pull a mark far out, and the centre too.", "The shares of the highest filled and the lowest empty state are means over any states that are degenerate with them. Those within 0.3 eV can differ, since a flatter band nearby can outweigh that state.", "The rest of the states lies in shells that aren't named, such as most elements' outer s, or in no orbital, as between the atoms. Most metals' empty p shells aren't projected on, so their neighbours' counts and shares take in part of that weight.", "The d shell of Y is wide enough to take in part of the neighbours' states, so its weight in the filled states can be too high.", "These states are calculated without spin–orbit coupling, which would split Pt 5d, Sn 5p and Ta 5d.", "The remaining notes are on the crystal's structure and ground state.", "In an intermetallic compound, boride, carbide or silicide of a transition metal, the gap in r²SCAN can be too wide as well as too narrow.", "With spin–orbit coupling a gap in r²SCAN is usually too narrow, so it needn't be nearer the real one than the gap without."], "values": {"filled_shells": {"Y 4d": {"electrons_per_atom": 2.2, "centre_eV": -2.42, "lower_mark_eV": -6.6, "upper_mark_eV": -0.4}, "Ta 5d": {"electrons_per_atom": 3.8, "centre_eV": -2.64, "lower_mark_eV": -5.7, "upper_mark_eV": -0.6}, "Pt 5d": {"electrons_per_atom": 8.9, "centre_eV": -4.07, "lower_mark_eV": -5.2, "upper_mark_eV": -2.6}, "Sn 5s": {"electrons_per_atom": 1.4, "centre_eV": -7.76, "lower_mark_eV": -9.3, "upper_mark_eV": -2.9}, "Sn 5p": {"electrons_per_atom": 3.0, "centre_eV": -2.85, "lower_mark_eV": -5.6, "upper_mark_eV": -0.7}}, "shares_within_0.3_eV_of_the_valence_band_top_percent": {"Ta 5d": 33, "Y 4d": 32, "Sn 5p": 20, "Pt 5d": 8, "Sn 5s": 1, "the rest": 6}, "shares_within_0.3_eV_of_the_conduction_band_bottom_percent": {"Ta 5d": 50, "Pt 5d": 20, "Sn 5p": 16, "Y 4d": 10, "Sn 5s": 1, "the rest": 3}, "shares_of_the_highest_filled_state_percent": {"Y 4d": 37, "Ta 5d": 29, "Sn 5p": 21, "Pt 5d": 9, "the rest": 5}, "shares_of_the_lowest_empty_state_percent": {"Ta 5d": 49, "Pt 5d": 22, "Sn 5p": 16, "Y 4d": 11, "the rest": 2}}, "structure": {"cell": {"a": 4.513, "b": 9.075, "c": 6.421}, "sites": [["Y", "2a", 0, 0.1226, 0], ["Ta", "2a", 0, 0.6216, 0.0079], ["Pt", "2a", 0, 0.391, 0.2704], ["Pt", "2a", 0, 0.8526, 0.2345], ["Sn", "2a", 0, 0.1294, 0.4931], ["Sn", "2a", 0, 0.6254, 0.5202]], "relaxed_in": "r²SCAN", "starting_structure": "a calculated one from the Open Quantum Materials Database"}, "ground_state": {"method": "r²SCAN", "program": "our DFT code", "energy_above_hull_meV_per_atom": 0, "magnetic_order": "none"}, "run_times": {"this_property": ["Our DFT code, r²SCAN single point with density of states (12 atoms, 140 k-points, 648-point k-mesh for the density of states): 51 s on 16 vCPUs (AMD EPYC)."]}}